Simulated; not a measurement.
{"formula": "BaLaPd2Sn4", "space_group": "Amm2", "property": "relaxed structure and formation energy", "method": {"name": "r²SCAN", "program": "dft", "known_error": "On alloys and other crystals with few anions or none in our tests, it missed measured formation enthalpies by 0.05 eV per atom and volumes by 1.5% on average. Its competing phases and elements may have used any of our builds. Put on one zero, their energies agreed within 0.13 meV per atom in nine of ten, but about one magnetic run in fifty ended in another state."}, "notes": ["A learned potential took the relaxation's first steps, and DFT finished it. No distortion of lower symmetry was looked for, except any that an order of spins or orbitals brings, so the crystal may be unstable against one.", "The values with spin–orbit coupling rest on a further run, with no atom moved. All the others leave it out.", "The hull is built from a list of measured and predicted phases of these elements, in the same method. Most of those were relaxed by a learned potential and then loosely by DFT, which in a few left the potential's cell as it was.", "In our tests the cohesive energies of 22 transition metals missed by 0.4 eV per atom on average, and a compound carries its elements' errors in proportion.", "The states at the Fermi level are averaged over about 0.1 eV.", "A label such as Pd1 counts that element's sites, in the structure's order.", "Our list of phases has no other structure of this formula, so none was compared.", "r²SCAN puts grey tin, the reference for Sn, about 0.1 eV per atom too far below white tin, the metal (against the real difference in Mehl et al., arXiv:2010.07168). So a metal's formation energy can be about 0.1 eV too high for each Sn atom, as our fit to measured intermetallics also finds, with a wide scatter. That changes its energy above the hull only where elemental Sn is a competing phase."], "values": {"formation_energy_eV_per_atom": -0.797, "energy_above_hull_meV_per_atom": 9, "cohesive_energy_eV_per_atom": 4.2, "band_gap_eV": 0.0, "states_at_fermi_level_per_eV_per_atom": 0.4, "unenhanced_sommerfeld_coefficient_mJ_per_K2_per_mol_of_atoms": 0.95, "density_g_per_cm3": 7.5, "volume_Å3_per_atom": 26.67, "magnetic_order": "none", "formation_energy_with_spin_orbit_eV_per_atom": -0.796, "band_gap_with_spin_orbit_eV": 0.0, "states_at_fermi_level_with_spin_orbit_per_eV_per_atom": 0.4, "dimensions_of_bonding": 3, "is_polar": true, "nearest_neighbours_Å": {"Pd–Sn": 2.59, "La–Sn": 3.52, "Ba–Sn": 3.57}, "neighbours": {"Ba": "10 Sn at 3.57 to 3.79 Å and 4 Pd at 3.60 Å", "La": "10 Sn at 3.52 to 3.79 Å and 4 Pd at 3.55 Å", "Pd1": "5 Sn (1 at 2.59, 2 at 2.70 and 2 at 2.72 Å) and 4 La at 3.55 Å", "Pd2": "5 Sn (2 at 2.71, 1 at 2.72 and 2 at 2.73 Å) and 4 Ba at 3.60 Å", "Sn1 and Sn4": "4 Pd at 2.70 to 2.73 Å, 4 Sn at 3.31 Å, 2 La at 3.52 to 3.53 Å and 2 Ba at 3.64 to 3.65 Å [distorted cuboctahedron]", "Sn2": "1 Pd at 2.59 Å, 2 Sn at 2.86 Å, 4 La at 3.57 Å and 2 Ba at 3.79 Å", "Sn3": "1 Pd at 2.72 Å, 2 Sn at 2.86 Å, 4 Ba at 3.57 Å and 2 La at 3.79 Å"}, "lowest_mixture_of_other_formulas": [{"formula": "La3Pd4Sn6", "space_group": "Pnma", "share_of_atoms": 0.542, "formation_energy_eV_per_atom": -0.867, "structure_is_from": "the Materials Project"}, {"formula": "BaPdSn2", "space_group": "Cmcm", "share_of_atoms": 0.333, "formation_energy_eV_per_atom": -0.748, "structure_is_by_analogy": true}, {"formula": "BaSn2", "space_group": "P-3m1", "share_of_atoms": 0.125, "formation_energy_eV_per_atom": -0.696, "structure_is_from": "the Materials Project"}], "energy_above_that_mixture_meV_per_atom": 9}, "structure": {"cell": {"a": 4.675, "b": 4.699, "c": 19.427}, "sites": [["Ba", "2a", 0, 0, 0], ["La", "2b", 0.5, 0, 0.2207], ["Pd", "2a", 0, 0, 0.7859], ["Pd", "2b", 0.5, 0, 0.4277], ["Sn", "2a", 0, 0, 0.3568], ["Sn", "2a", 0, 0, 0.6527], ["Sn", "2b", 0.5, 0, 0.5679], ["Sn", "2b", 0.5, 0, 0.8557]], "relaxed_in": "r²SCAN", "before_relaxation": {"source": "a calculated one from the Open Quantum Materials Database", "space_group": "Amm2", "cell": {"a": 4.712, "b": 4.643, "c": 19.481}, "sites": [["Ba", "2a", 0, 0, 0], ["La", "2b", 0.5, 0, 0.2184], ["Pd", "2a", 0, 0, 0.7844], ["Pd", "2b", 0.5, 0, 0.4285], ["Sn", "2a", 0, 0, 0.357], ["Sn", "2a", 0, 0, 0.6519], ["Sn", "2b", 0.5, 0, 0.5678], ["Sn", "2b", 0.5, 0, 0.8536]]}}, "notes_on_the_results": {"notes": ["The formation energy is relative to bcc Ba, double hcp La, fcc Pd (ferromagnetic in r²SCAN, unlike the real metal; the moments lower that metal by about 10 meV per Pd atom) and grey Sn.", "No lower state came from starting with parallel spins."]}, "run_times": {"relaxation_and_ground_state": ["The learned potential PET-MAD, first guess at the structure, which DFT may not use (8 atoms): 11 s on 4 vCPUs (AMD EPYC).", "r²SCAN single point, 5 runs (8 atoms): from 12 s (144 k-points, light settings) to 42 s (432 k-points) on 4 vCPUs (AMD EPYC), summing to 2.0 min.", "r²SCAN relaxation, 2 runs (8 atoms): 20 s (196 k-points, 6 steps) and 30 s (432 k-points, 5 steps) on 16 vCPUs (AMD EPYC).", "r²SCAN single point with band energies (8 atoms, 196 k-points, bands at 200 k-points): 20 s on 16 vCPUs (AMD EPYC).", "r²SCAN single point with density of states (8 atoms, 100 k-points, 800-point k-mesh for the density of states): 18 s on 16 vCPUs (AMD EPYC).", "r²SCAN+SOC single point with density of states (8 atoms, 100 k-points, 800-point k-mesh for the density of states): 37 s on 16 vCPUs (AMD EPYC).", "Together these used 42 vCPU-minutes."]}}